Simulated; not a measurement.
{"material": "amorphous In₀.₆Sc₀.₄O₁.₅ on GaN", "family": "amorphous insulators on GaN and silicon carbide", "design": {"channel": "GaN", "host": "In", "guest": "Sc", "share": 0.4, "nitrogen": 0}, "what": "one periodic stack of amorphous In₀.₆Sc₀.₄O₁.₅ and GaN(0001), with two interfaces", "formula": "Ga120In29Sc19H18N120O81", "method": "Quenched from the melt with the learned potential PET-MAD, and partly relaxed in r²SCAN with the channel's inner planes held. The barriers use this stack's line-up, HSE06 edges for the channel, and dielectric-dependent PBE0 edges for the vibrating glass. The channel is two mirrored halves, whose backs are capped with hydrogen and face each other across a gap.", "check_against_measurements": {"summary": "Barriers for holes were compared with 18 photoemission values from three groups, mostly of simple oxides on GaN. A change of insulator within one group's values was 0.63 eV off, against 1.03 eV for predicting no change, but among the metal oxides alone it was hardly better than predicting no change. Barriers for electrons failed the same check (1.6 eV off, no better than no change), and oxynitrides, the interface's own dipole and the other properties are unchecked.", "properties": {"barrier for holes": {"bar": "missed, with an error in a change of 0.63 eV, where 0.5 was allowed and predicting no change gives 1.03", "least_change_taken_as_resolved": "0.65 eV"}}, "failed": {"barrier for electrons": "an error in a change of 1.63 eV, against a bar of 0.50 and 1.60 for predicting no change"}}, "known_limit": "Against 12 measured cases on GaN and SiC, ten of this method's conduction edges were within about 0.8 eV, as often high as low. MgO's was about 3 eV too low, and that of an oxide of Al and Ti 1.5 eV too high. So a change in the barrier for electrons between insulators was no better than predicting none.", "caveats": ["By our own rule, a cell is partly crystallised if its cations' strongest Bragg peak is over half a perfect crystal's. Glassy ones have 0.15 to 0.4 of it, and some lie between.", "The hybrid's gaps of these glasses can miss those of real films by about 2 eV either way. Silica's is 9.9 eV against a measured 8.9 (Afanas'ev and Stesmans, 2000), and MgO's barriers on GaN are 2.3 eV for holes and 0.1 for electrons, against a measured 1.2 and 2.8 (Supardan and colleagues, 2019)."], "quench_ps": 13.8, "partly_crystallised": false, "strongest_bragg_peak_of_the_cations": 0.407, "barriers_ev": {"electrons": -0.769, "holes": 1.24}, "r2scan_gap_at_one_k_point_ev": 1.72, "largest_force_left_ev_angstrom": 0.129, "structure_from_learned_potential": {"lattice_angstrom": [[9.567, 5.524, 0.0], [-9.567, 5.524, 0.0], [0.0, 0.0, 47.016]], "sites_fractional": [["Ga", 0.9996, 0.5052, 0.5983], ["Ga", 0.1652, 0.8373, 0.5952], ["Ga", 0.0021, 0.004, 0.5977], ["Ga", 0.1651, 0.3373, 0.5975], ["Ga", 0.3326, 0.6684, 0.5972], ["Ga", 0.3322, 0.1703, 0.5972], ["Ga", 0.5002, 0.5053, 0.5975], ["Ga", 0.6628, 0.8358, 0.5969], ["Ga", 0.5007, 0.0066, 0.5963], ["Ga", 0.6673, 0.3399, 0.5979], ["Ga", 0.8339, 0.6722, 0.5965], ["Ga", 0.8318, 0.1749, 0.597], ["N", 0.1664, 0.6682, 0.5833], ["N", 0.3327, 0.0049, 0.5828], ["N", 0.1668, 0.1718, 0.5833], ["N", 0.3337, 0.5035, 0.5833], ["N", 0.4969, 0.8367, 0.5832], ["N", 0.5009, 0.3383, 0.5837], ["N", 0.6659, 0.6708, 0.5833], ["N", 0.8316, 0.005, 0.5841], ["N", 0.666, 0.1734, 0.5831], ["N", 0.8336, 0.5037, 0.5834], ["N", 0.9988, 0.8373, 0.5824], ["N", 0.0001, 0.3391, 0.5836], ["Ga", 0.1665, 0.6662, 0.5419], ["Ga", 0.3334, 0.001, 0.5416], ["Ga", 0.1667, 0.1673, 0.542], ["Ga", 0.3336, 0.5003, 0.5419], ["Ga", 0.4995, 0.8335, 0.5418], ["Ga", 0.5004, 0.334, 0.5421], ["Ga", 0.6665, 0.667, 0.5418], ["Ga", 0.8334, 0.0007, 0.5423], ["Ga", 0.6668, 0.1679, 0.5417], ["Ga", 0.8335, 0.5001, 0.542], ["Ga", 0.9996, 0.834, 0.5414], ["Ga", 0.0002, 0.3343, 0.542], ["N", 0.0, 0.5, 0.5279], ["N", 0.1667, 0.8333, 0.5279], ["N", 0.0, 0.0, 0.5279], ["N", 0.1667, 0.3333, 0.5279], ["N", 0.3333, 0.6667, 0.5279], ["N", 0.3333, 0.1667, 0.5279], ["N", 0.5, 0.5, 0.5279], ["N", 0.6667, 0.8333, 0.5279], ["N", 0.5, 0.0, 0.5279], ["N", 0.6667, 0.3333, 0.5279], ["N", 0.8333, 0.6667, 0.5279], ["N", 0.8333, 0.1667, 0.5279], ["Ga", 0.0, 0.5, 0.4863], ["Ga", 0.1667, 0.8333, 0.4863], ["Ga", 0.0, 0.0, 0.4863], ["Ga", 0.1667, 0.3333, 0.4863], ["Ga", 0.3333, 0.6667, 0.4863], ["Ga", 0.3333, 0.1667, 0.4863], ["Ga", 0.5, 0.5, 0.4863], ["Ga", 0.6667, 0.8333, 0.4863], ["Ga", 0.5, 0.0, 0.4863], ["Ga", 0.6667, 0.3333, 0.4863], ["Ga", 0.8333, 0.6667, 0.4863], ["Ga", 0.8333, 0.1667, 0.4863], ["N", 0.1667, 0.6667, 0.4727], ["N", 0.3333, 1.0, 0.4727], ["N", 0.1667, 0.1667, 0.4727], ["N", 0.3333, 0.5, 0.4727], ["N", 0.5, 0.8333, 0.4727], ["N", 0.5, 0.3333, 0.4727], ["N", 0.6667, 0.6667, 0.4727], ["N", 0.8333, 1.0, 0.4727], ["N", 0.6667, 0.1667, 0.4727], ["N", 0.8333, 0.5, 0.4727], ["N", 0.0, 0.8333, 0.4727], ["N", 1.0, 0.3333, 0.4727], ["Ga", 0.1667, 0.6667, 0.431], ["Ga", 0.3333, 1.0, 0.431], ["Ga", 0.1667, 0.1667, 0.431], ["Ga", 0.3333, 0.5, 0.431], ["Ga", 0.5, 0.8333, 0.431], ["Ga", 0.5, 0.3333, 0.431], ["Ga", 0.6667, 0.6667, 0.431], ["Ga", 0.8333, 1.0, 0.431], ["Ga", 0.6667, 0.1667, 0.431], ["Ga", 0.8333, 0.5, 0.431], ["Ga", 0.0, 0.8333, 0.431], ["Ga", 1.0, 0.3333, 0.431], ["N", 0.0, 0.5, 0.4174], ["N", 0.1667, 0.8333, 0.4174], ["N", 0.0, 0.0, 0.4174], ["N", 0.1667, 0.3333, 0.4174], ["N", 0.3333, 0.6667, 0.4174], ["N", 0.3333, 0.1667, 0.4174], ["N", 0.5, 0.5, 0.4174], ["N", 0.6667, 0.8333, 0.4174], ["N", 0.5, 0.0, 0.4174], ["N", 0.6667, 0.3333, 0.4174], ["N", 0.8333, 0.6667, 0.4174], ["N", 0.8333, 0.1667, 0.4174], ["Ga", 0.0, 0.5, 0.3758], ["Ga", 0.1667, 0.8333, 0.3758], ["Ga", 0.0, 0.0, 0.3758], ["Ga", 0.1667, 0.3333, 0.3758], ["Ga", 0.3333, 0.6667, 0.3758], ["Ga", 0.3333, 0.1667, 0.3758], ["Ga", 0.5, 0.5, 0.3758], ["Ga", 0.6667, 0.8333, 0.3758], ["Ga", 0.5, 0.0, 0.3758], ["Ga", 0.6667, 0.3333, 0.3758], ["Ga", 0.8333, 0.6667, 0.3758], ["Ga", 0.8333, 0.1667, 0.3758], ["N", 0.1667, 0.6667, 0.3622], ["N", 0.3333, 1.0, 0.3622], ["N", 0.1667, 0.1667, 0.3622], ["N", 0.3333, 0.5, 0.3622], ["N", 0.5, 0.8333, 0.3622], ["N", 0.5, 0.3333, 0.3622], ["N", 0.6667, 0.6667, 0.3622], ["N", 0.8333, 1.0, 0.3622], ["N", 0.6667, 0.1667, 0.3622], ["N", 0.8333, 0.5, 0.3622], ["N", 0.0, 0.8333, 0.3622], ["N", 1.0, 0.3333, 0.3622], ["H", 0.3333, 1.0, 0.3405], ["H", 0.1667, 0.1667, 0.3405], ["H", 0.3333, 0.5, 0.3405], ["H", 0.5, 0.8333, 0.3405], ["H", 0.6667, 0.6667, 0.3405], ["H", 0.6667, 0.1667, 0.3405], ["H", 0.8333, 0.5, 0.3405], ["H", 0.0, 0.8333, 0.3405], ["H", 1.0, 0.3333, 0.3405], ["Ga", 0.9957, 0.4948, 0.008], ["Ga", 0.1611, 0.8276, 0.9986], ["Ga", 0.0024, 0.9992, 0.9993], ["Ga", 0.1643, 0.3293, 0.9998], ["Ga", 0.3351, 0.6601, 0.9995], ["Ga", 0.3312, 0.162, 0.999], ["Ga", 0.4986, 0.4927, 0.001], ["Ga", 0.668, 0.8298, 0.9996], ["Ga", 0.4941, 0.9936, 0.9995], ["Ga", 0.6632, 0.3237, 0.001], ["Ga", 0.8312, 0.6611, 0.9983], ["Ga", 0.8283, 0.1595, 0.9995], ["N", 0.1666, 0.6623, 0.0129], ["N", 0.3272, 0.9924, 0.0134], ["N", 0.1666, 0.1654, 0.0138], ["N", 0.3309, 0.4935, 0.0142], ["N", 0.4991, 0.8289, 0.0129], ["N", 0.4981, 0.3262, 0.0141], ["N", 0.6671, 0.6629, 0.0136], ["N", 0.8335, 0.9963, 0.0134], ["N", 0.6626, 0.1575, 0.0142], ["N", 0.829, 0.4946, 0.0147], ["N", 0.9966, 0.8283, 0.0128], ["N", 0.9953, 0.327, 0.0139], ["Ga", 0.1691, 0.6687, 0.0556], ["Ga", 0.3328, 0.9996, 0.0547], ["Ga", 0.167, 0.1663, 0.0549], ["Ga", 0.3331, 0.499, 0.0552], ["Ga", 0.5006, 0.8334, 0.0547], ["Ga", 0.4991, 0.332, 0.0552], ["Ga", 0.667, 0.6666, 0.0549], ["Ga", 0.8335, 0.9992, 0.0548], ["Ga", 0.6661, 0.1651, 0.0552], ["Ga", 0.8308, 0.4998, 0.0562], ["Ga", 0.9995, 0.8328, 0.0544], ["Ga", 0.9995, 0.3303, 0.056], ["N", 0.0, 0.5, 0.0689], ["N", 0.1667, 0.8333, 0.0689], ["N", 0.0, 0.0, 0.0689], ["N", 0.1667, 0.3333, 0.0689], ["N", 0.3333, 0.6667, 0.0689], ["N", 0.3333, 0.1667, 0.0689], ["N", 0.5, 0.5, 0.0689], ["N", 0.6667, 0.8333, 0.0689], ["N", 0.5, 0.0, 0.0689], ["N", 0.6667, 0.3333, 0.0689], ["N", 0.8333, 0.6667, 0.0689], ["N", 0.8333, 0.1667, 0.0689], ["Ga", 0.0, 0.5, 0.1105], ["Ga", 0.1667, 0.8333, 0.1105], ["Ga", 0.0, 0.0, 0.1105], ["Ga", 0.1667, 0.3333, 0.1105], ["Ga", 0.3333, 0.6667, 0.1105], ["Ga", 0.3333, 0.1667, 0.1105], ["Ga", 0.5, 0.5, 0.1105], ["Ga", 0.6667, 0.8333, 0.1105], ["Ga", 0.5, 0.0, 0.1105], ["Ga", 0.6667, 0.3333, 0.1105], ["Ga", 0.8333, 0.6667, 0.1105], ["Ga", 0.8333, 0.1667, 0.1105], ["N", 0.1667, 0.6667, 0.1241], ["N", 0.3333, 1.0, 0.1241], ["N", 0.1667, 0.1667, 0.1241], ["N", 0.3333, 0.5, 0.1241], ["N", 0.5, 0.8333, 0.1241], ["N", 0.5, 0.3333, 0.1241], ["N", 0.6667, 0.6667, 0.1241], ["N", 0.8333, 1.0, 0.1241], ["N", 0.6667, 0.1667, 0.1241], ["N", 0.8333, 0.5, 0.1241], ["N", 0.0, 0.8333, 0.1241], ["N", 1.0, 0.3333, 0.1241], ["Ga", 0.1667, 0.6667, 0.1657], ["Ga", 0.3333, 1.0, 0.1657], ["Ga", 0.1667, 0.1667, 0.1657], ["Ga", 0.3333, 0.5, 0.1657], ["Ga", 0.5, 0.8333, 0.1657], ["Ga", 0.5, 0.3333, 0.1657], ["Ga", 0.6667, 0.6667, 0.1657], ["Ga", 0.8333, 1.0, 0.1657], ["Ga", 0.6667, 0.1667, 0.1657], ["Ga", 0.8333, 0.5, 0.1657], ["Ga", 0.0, 0.8333, 0.1657], ["Ga", 1.0, 0.3333, 0.1657], ["N", 0.0, 0.5, 0.1793], ["N", 0.1667, 0.8333, 0.1793], ["N", 0.0, 0.0, 0.1793], ["N", 0.1667, 0.3333, 0.1793], ["N", 0.3333, 0.6667, 0.1793], ["N", 0.3333, 0.1667, 0.1793], ["N", 0.5, 0.5, 0.1793], ["N", 0.6667, 0.8333, 0.1793], ["N", 0.5, 0.0, 0.1793], ["N", 0.6667, 0.3333, 0.1793], ["N", 0.8333, 0.6667, 0.1793], ["N", 0.8333, 0.1667, 0.1793], ["Ga", 0.0, 0.5, 0.221], ["Ga", 0.1667, 0.8333, 0.221], ["Ga", 0.0, 0.0, 0.221], ["Ga", 0.1667, 0.3333, 0.221], ["Ga", 0.3333, 0.6667, 0.221], ["Ga", 0.3333, 0.1667, 0.221], ["Ga", 0.5, 0.5, 0.221], ["Ga", 0.6667, 0.8333, 0.221], ["Ga", 0.5, 0.0, 0.221], ["Ga", 0.6667, 0.3333, 0.221], ["Ga", 0.8333, 0.6667, 0.221], ["Ga", 0.8333, 0.1667, 0.221], ["N", 0.1667, 0.6667, 0.2346], ["N", 0.3333, 1.0, 0.2346], ["N", 0.1667, 0.1667, 0.2346], ["N", 0.3333, 0.5, 0.2346], ["N", 0.5, 0.8333, 0.2346], ["N", 0.5, 0.3333, 0.2346], ["N", 0.6667, 0.6667, 0.2346], ["N", 0.8333, 1.0, 0.2346], ["N", 0.6667, 0.1667, 0.2346], ["N", 0.8333, 0.5, 0.2346], ["N", 0.0, 0.8333, 0.2346], ["N", 1.0, 0.3333, 0.2346], ["H", 0.3333, 1.0, 0.2563], ["H", 0.1667, 0.1667, 0.2563], ["H", 0.3333, 0.5, 0.2563], ["H", 0.5, 0.8333, 0.2563], ["H", 0.6667, 0.6667, 0.2563], ["H", 0.6667, 0.1667, 0.2563], ["H", 0.8333, 0.5, 0.2563], ["H", 0.0, 0.8333, 0.2563], ["H", 1.0, 0.3333, 0.2563], ["O", 0.061, 0.7709, 0.7962], ["Sc", 0.8351, 0.343, 0.6627], ["In", 0.8369, 0.0135, 0.6505], ["O", 0.3359, 0.6718, 0.6375], ["In", 0.003, 0.2115, 0.7143], ["In", 0.1261, 0.4894, 0.7692], ["O", 0.8714, 0.7294, 0.7439], ["O", 0.2051, 0.9238, 0.7417], ["O", 0.0637, 0.1218, 0.8492], ["In", 0.845, 0.9926, 0.9379], ["Sc", 0.911, 0.1283, 0.8708], ["O", 0.5946, 0.1961, 0.8489], ["O", 0.6766, 0.8225, 0.9597], ["O", 0.497, 0.0178, 0.6354], ["O", 0.7411, 0.9819, 0.8481], ["O", 0.7752, 0.4155, 0.7442], ["O", 0.9456, 0.442, 0.7983], ["O", 0.4036, 0.3737, 0.8112], ["O", 0.513, 0.4939, 0.9624], ["In", 0.994, 0.6733, 0.9301], ["In", 0.204, 0.4924, 0.9333], ["O", 0.8994, 0.928, 0.7929], ["Sc", 0.5775, 0.3684, 0.8232], ["In", 0.1621, 0.5073, 0.6642], ["O", 0.3199, 0.1476, 0.9604], ["O", 0.8391, 0.5277, 0.685], ["O", 0.8268, 0.1869, 0.6366], ["Sc", 0.2791, 0.724, 0.8823], ["Sc", 0.4278, 0.488, 0.8808], ["O", 0.6236, 0.6885, 0.8602], ["Sc", 0.2017, 0.2102, 0.8156], ["O", 0.7226, 0.5675, 0.8018], ["O", 0.9876, 0.0206, 0.7374], ["O", 0.3183, 0.6485, 0.7847], ["In", 0.674, 0.6464, 0.7654], ["O", 0.6771, 0.8389, 0.7459], ["In", 0.5816, 0.0305, 0.8268], ["O", 0.137, 0.3233, 0.9611], ["O", 0.4748, 0.9922, 0.9604], ["O", 0.1261, 0.6006, 0.9127], ["In", 0.3341, 0.8491, 0.6558], ["O", 0.1803, 0.3594, 0.6364], ["Sc", 0.835, 0.8367, 0.71], ["Sc", 0.0466, 0.9053, 0.7693], ["In", 0.1832, 0.1883, 0.9346], ["O", 0.5936, 0.2307, 0.9067], ["O", 0.7647, 0.4824, 0.8497], ["In", 0.7811, 0.6468, 0.8802], ["O", 0.0146, 0.0159, 0.9607], ["O", 0.2176, 0.0796, 0.7886], ["O", 0.5703, 0.2394, 0.7893], ["O", 0.4622, 0.3396, 0.8647], ["O", 0.4721, 0.9557, 0.7416], ["O", 0.1593, 0.356, 0.7433], ["O", 0.3462, 0.9074, 0.9013], ["Sc", 0.83, 0.0111, 0.7642], ["In", 0.1863, 0.035, 0.7059], ["O", 0.8341, 0.6228, 0.9605], ["In", 0.233, 0.8443, 0.8233], ["O", 0.9127, 0.7829, 0.8466], ["O", 0.0039, 0.846, 0.6912], ["O", 0.155, 0.8113, 0.9593], ["In", 0.5028, 0.8387, 0.7734], ["In", 0.4935, 0.1736, 0.6606], ["O", 0.9204, 0.3137, 0.8663], ["O", 0.5038, 0.3568, 0.6828], ["O", 0.8342, 0.6635, 0.6355], ["In", 0.078, 0.4495, 0.8379], ["Sc", 0.7545, 0.3418, 0.8769], ["O", 0.0029, 0.0076, 0.6362], ["O", 0.3369, 0.9947, 0.6877], ["In", 0.511, 0.692, 0.6659], ["O", 0.6047, 0.5712, 0.91], ["In", 0.3405, 0.3851, 0.7233], ["O", 0.3415, 0.1907, 0.6363], ["In", 0.5948, 0.3402, 0.7209], ["In", 0.7663, 0.2728, 0.7747], ["O", 0.8189, 0.5019, 0.9069], ["In", 0.7631, 0.819, 0.8261], ["Sc", 0.9095, 0.6197, 0.819], ["O", 0.5027, 0.5129, 0.6375], ["O", 0.9619, 0.8022, 0.9028], ["Sc", 0.0777, 0.9698, 0.8761], ["O", 0.6814, 0.6886, 0.686], ["O", 0.1903, 0.218, 0.6942], ["O", 0.1269, 0.6349, 0.7401], ["O", 0.9955, 0.5092, 0.6383], ["O", 0.1599, 0.83, 0.634], ["O", 0.9931, 0.083, 0.9044], ["O", 0.8149, 0.1428, 0.9605], ["In", 0.3854, 0.5522, 0.8139], ["O", 0.4063, 0.9441, 0.7976], ["O", 0.4289, 0.6831, 0.9035], ["Sc", 0.6748, 0.5309, 0.6609], ["O", 0.4678, 0.8337, 0.6904], ["O", 0.6538, 0.2068, 0.692], ["O", 0.3522, 0.6408, 0.9613], ["O", 0.2391, 0.074, 0.9063], ["O", 0.2936, 0.5293, 0.8547], ["O", 0.1661, 0.6931, 0.6836], ["Sc", 0.3819, 0.085, 0.7674], ["In", 0.9362, 0.593, 0.7248], ["O", 0.3392, 0.5058, 0.6859], ["O", 0.2856, 0.3854, 0.9116], ["Sc", 0.0026, 0.7109, 0.66], ["O", 0.5817, 0.7238, 0.7987], ["O", 0.6729, 0.3494, 0.6381], ["O", 0.3861, 0.2062, 0.7343], ["O", 0.5402, 0.491, 0.7394], ["O", 0.8266, 0.1725, 0.7423], ["O", 0.6986, 0.0516, 0.7906], ["Sc", 0.5224, 0.6553, 0.9402], ["In", 0.6539, 0.4509, 0.9379], ["O", 0.6726, 0.3087, 0.9627], ["Sc", 0.3056, 0.9743, 0.9378], ["In", 0.6494, 0.1327, 0.9374], ["In", 0.6331, 0.0207, 0.7097], ["O", 0.6532, 0.8432, 0.6362], ["O", 0.117, 0.6552, 0.8473], ["Sc", 0.2829, 0.817, 0.7183], ["Sc", 0.3226, 0.3376, 0.6581], ["In", 0.5873, 0.8477, 0.879], ["O", 0.2429, 0.9978, 0.8507], ["In", 0.4138, 0.1311, 0.8779], ["O", 0.815, 0.0142, 0.6945], ["O", 0.1518, 0.3671, 0.8063], ["O", 0.9892, 0.3548, 0.6879], ["O", 0.7129, 0.017, 0.9067], ["O", 0.4375, 0.8519, 0.8513]]}, "structure_after_r2scan": {"lattice_angstrom": [[9.567, 5.524, 0.0], [-9.567, 5.524, 0.0], [0.0, 0.0, 47.016]], "sites_fractional": [["Ga", 0.0002, 0.5056, 0.5982], ["Ga", 0.1658, 0.8378, 0.5951], ["Ga", 0.0025, 0.0046, 0.5975], ["Ga", 0.166, 0.3379, 0.5973], ["Ga", 0.3333, 0.669, 0.597], ["Ga", 0.3328, 0.171, 0.5969], ["Ga", 0.5006, 0.5053, 0.5973], ["Ga", 0.6632, 0.836, 0.5967], ["Ga", 0.5011, 0.007, 0.5961], ["Ga", 0.668, 0.3403, 0.5976], ["Ga", 0.8345, 0.6722, 0.5962], ["Ga", 0.8324, 0.1754, 0.5966], ["N", 0.167, 0.6687, 0.5833], ["N", 0.3333, 0.0054, 0.5828], ["N", 0.1675, 0.1723, 0.5833], ["N", 0.3346, 0.5043, 0.5833], ["N", 0.4976, 0.8373, 0.5832], ["N", 0.5016, 0.339, 0.5836], ["N", 0.6665, 0.671, 0.5833], ["N", 0.832, 0.0054, 0.584], ["N", 0.6664, 0.1737, 0.583], ["N", 0.8346, 0.504, 0.5833], ["N", 0.9994, 0.8379, 0.5825], ["N", 0.0008, 0.3396, 0.5836], ["Ga", 0.1665, 0.6662, 0.5418], ["Ga", 0.3334, 0.0011, 0.5415], ["Ga", 0.1668, 0.1674, 0.5419], ["Ga", 0.3336, 0.5005, 0.5418], ["Ga", 0.4995, 0.8336, 0.5417], ["Ga", 0.5005, 0.3342, 0.542], ["Ga", 0.6665, 0.667, 0.5418], ["Ga", 0.8334, 0.0008, 0.5422], ["Ga", 0.6668, 0.1679, 0.5416], ["Ga", 0.8337, 0.5001, 0.5419], ["Ga", 0.9997, 0.834, 0.5414], ["Ga", 0.0004, 0.3345, 0.542], ["N", 0.0, 0.5, 0.5279], ["N", 0.1667, 0.8333, 0.5279], ["N", 0.0, 0.0, 0.5279], ["N", 0.1667, 0.3333, 0.5279], ["N", 0.3333, 0.6667, 0.5279], ["N", 0.3333, 0.1667, 0.5279], ["N", 0.5, 0.5, 0.5279], ["N", 0.6667, 0.8333, 0.5279], ["N", 0.5, 0.0, 0.5279], ["N", 0.6667, 0.3333, 0.5279], ["N", 0.8333, 0.6667, 0.5279], ["N", 0.8333, 0.1667, 0.5279], ["Ga", 0.0, 0.5, 0.4863], ["Ga", 0.1667, 0.8333, 0.4863], ["Ga", 0.0, 0.0, 0.4863], ["Ga", 0.1667, 0.3333, 0.4863], ["Ga", 0.3333, 0.6667, 0.4863], ["Ga", 0.3333, 0.1667, 0.4863], ["Ga", 0.5, 0.5, 0.4863], ["Ga", 0.6667, 0.8333, 0.4863], ["Ga", 0.5, 0.0, 0.4863], ["Ga", 0.6667, 0.3333, 0.4863], ["Ga", 0.8333, 0.6667, 0.4863], ["Ga", 0.8333, 0.1667, 0.4863], ["N", 0.1667, 0.6667, 0.4727], ["N", 0.3333, 1.0, 0.4727], ["N", 0.1667, 0.1667, 0.4727], ["N", 0.3333, 0.5, 0.4727], ["N", 0.5, 0.8333, 0.4727], ["N", 0.5, 0.3333, 0.4727], ["N", 0.6667, 0.6667, 0.4727], ["N", 0.8333, 1.0, 0.4727], ["N", 0.6667, 0.1667, 0.4727], ["N", 0.8333, 0.5, 0.4727], ["N", 0.0, 0.8333, 0.4727], ["N", 1.0, 0.3333, 0.4727], ["Ga", 0.1667, 0.6667, 0.431], ["Ga", 0.3333, 1.0, 0.431], ["Ga", 0.1667, 0.1667, 0.431], ["Ga", 0.3333, 0.5, 0.431], ["Ga", 0.5, 0.8333, 0.431], ["Ga", 0.5, 0.3333, 0.431], ["Ga", 0.6667, 0.6667, 0.431], ["Ga", 0.8333, 1.0, 0.431], ["Ga", 0.6667, 0.1667, 0.431], ["Ga", 0.8333, 0.5, 0.431], ["Ga", 0.0, 0.8333, 0.431], ["Ga", 1.0, 0.3333, 0.431], ["N", 0.0, 0.5, 0.4174], ["N", 0.1667, 0.8333, 0.4174], ["N", 0.0, 0.0, 0.4174], ["N", 0.1667, 0.3333, 0.4174], ["N", 0.3333, 0.6667, 0.4174], ["N", 0.3333, 0.1667, 0.4174], ["N", 0.5, 0.5, 0.4174], ["N", 0.6667, 0.8333, 0.4174], ["N", 0.5, 0.0, 0.4174], ["N", 0.6667, 0.3333, 0.4174], ["N", 0.8333, 0.6667, 0.4174], ["N", 0.8333, 0.1667, 0.4174], ["Ga", 0.0, 0.5, 0.3758], ["Ga", 0.1667, 0.8333, 0.3758], ["Ga", 0.0, 0.0, 0.3758], ["Ga", 0.1667, 0.3333, 0.3758], ["Ga", 0.3333, 0.6667, 0.3758], ["Ga", 0.3333, 0.1667, 0.3758], ["Ga", 0.5, 0.5, 0.3758], ["Ga", 0.6667, 0.8333, 0.3758], ["Ga", 0.5, 0.0, 0.3758], ["Ga", 0.6667, 0.3333, 0.3758], ["Ga", 0.8333, 0.6667, 0.3758], ["Ga", 0.8333, 0.1667, 0.3758], ["N", 0.1667, 0.6667, 0.3622], ["N", 0.3333, 1.0, 0.3622], ["N", 0.1667, 0.1667, 0.3622], ["N", 0.3333, 0.5, 0.3622], ["N", 0.5, 0.8333, 0.3622], ["N", 0.5, 0.3333, 0.3622], ["N", 0.6667, 0.6667, 0.3622], ["N", 0.8333, 1.0, 0.3622], ["N", 0.6667, 0.1667, 0.3622], ["N", 0.8333, 0.5, 0.3622], ["N", 0.0, 0.8333, 0.3622], ["N", 1.0, 0.3333, 0.3622], ["H", 0.3333, 1.0, 0.3405], ["H", 0.1667, 0.1667, 0.3405], ["H", 0.3333, 0.5, 0.3405], ["H", 0.5, 0.8333, 0.3405], ["H", 0.6667, 0.6667, 0.3405], ["H", 0.6667, 0.1667, 0.3405], ["H", 0.8333, 0.5, 0.3405], ["H", 0.0, 0.8333, 0.3405], ["H", 1.0, 0.3333, 0.3405], ["Ga", 0.9977, 0.4955, 0.0076], ["Ga", 0.1637, 0.8288, 0.9984], ["Ga", 0.0049, 0.9999, 0.9991], ["Ga", 0.1662, 0.3299, 0.9997], ["Ga", 0.3383, 0.6608, 0.9993], ["Ga", 0.3336, 0.1633, 0.9989], ["Ga", 0.5011, 0.4933, 0.0006], ["Ga", 0.6707, 0.8305, 0.9993], ["Ga", 0.4965, 0.9945, 0.9992], ["Ga", 0.666, 0.3243, 0.0008], ["Ga", 0.8337, 0.6617, 0.9983], ["Ga", 0.8306, 0.16, 0.9993], ["N", 0.1693, 0.6631, 0.0125], ["N", 0.3298, 0.9937, 0.0132], ["N", 0.1689, 0.1661, 0.0137], ["N", 0.3335, 0.494, 0.014], ["N", 0.502, 0.83, 0.0127], ["N", 0.5008, 0.3269, 0.0139], ["N", 0.6692, 0.6636, 0.0133], ["N", 0.8359, 0.9968, 0.0132], ["N", 0.6649, 0.158, 0.014], ["N", 0.831, 0.4954, 0.0146], ["N", 0.999, 0.829, 0.0127], ["N", 0.9974, 0.3277, 0.0137], ["Ga", 0.1693, 0.6688, 0.0555], ["Ga", 0.3331, 0.9998, 0.0546], ["Ga", 0.1673, 0.1664, 0.0549], ["Ga", 0.3335, 0.499, 0.0551], ["Ga", 0.501, 0.8336, 0.0546], ["Ga", 0.4993, 0.3321, 0.0551], ["Ga", 0.6673, 0.6667, 0.0548], ["Ga", 0.8337, 0.9991, 0.0547], ["Ga", 0.6662, 0.1651, 0.0551], ["Ga", 0.831, 0.4999, 0.0561], ["Ga", 0.9996, 0.8329, 0.0544], ["Ga", 0.9996, 0.3304, 0.0559], ["N", 0.0, 0.5, 0.0689], ["N", 0.1667, 0.8333, 0.0689], ["N", 0.0, 0.0, 0.0689], ["N", 0.1667, 0.3333, 0.0689], ["N", 0.3333, 0.6667, 0.0689], ["N", 0.3333, 0.1667, 0.0689], ["N", 0.5, 0.5, 0.0689], ["N", 0.6667, 0.8333, 0.0689], ["N", 0.5, 0.0, 0.0689], ["N", 0.6667, 0.3333, 0.0689], ["N", 0.8333, 0.6667, 0.0689], ["N", 0.8333, 0.1667, 0.0689], ["Ga", 0.0, 0.5, 0.1105], ["Ga", 0.1667, 0.8333, 0.1105], ["Ga", 0.0, 0.0, 0.1105], ["Ga", 0.1667, 0.3333, 0.1105], ["Ga", 0.3333, 0.6667, 0.1105], ["Ga", 0.3333, 0.1667, 0.1105], ["Ga", 0.5, 0.5, 0.1105], ["Ga", 0.6667, 0.8333, 0.1105], ["Ga", 0.5, 0.0, 0.1105], ["Ga", 0.6667, 0.3333, 0.1105], ["Ga", 0.8333, 0.6667, 0.1105], ["Ga", 0.8333, 0.1667, 0.1105], ["N", 0.1667, 0.6667, 0.1241], ["N", 0.3333, 1.0, 0.1241], ["N", 0.1667, 0.1667, 0.1241], ["N", 0.3333, 0.5, 0.1241], ["N", 0.5, 0.8333, 0.1241], ["N", 0.5, 0.3333, 0.1241], ["N", 0.6667, 0.6667, 0.1241], ["N", 0.8333, 1.0, 0.1241], ["N", 0.6667, 0.1667, 0.1241], ["N", 0.8333, 0.5, 0.1241], ["N", 0.0, 0.8333, 0.1241], ["N", 1.0, 0.3333, 0.1241], ["Ga", 0.1667, 0.6667, 0.1657], ["Ga", 0.3333, 1.0, 0.1657], ["Ga", 0.1667, 0.1667, 0.1657], ["Ga", 0.3333, 0.5, 0.1657], ["Ga", 0.5, 0.8333, 0.1657], ["Ga", 0.5, 0.3333, 0.1657], ["Ga", 0.6667, 0.6667, 0.1657], ["Ga", 0.8333, 1.0, 0.1657], ["Ga", 0.6667, 0.1667, 0.1657], ["Ga", 0.8333, 0.5, 0.1657], ["Ga", 0.0, 0.8333, 0.1657], ["Ga", 1.0, 0.3333, 0.1657], ["N", 0.0, 0.5, 0.1793], ["N", 0.1667, 0.8333, 0.1793], ["N", 0.0, 0.0, 0.1793], ["N", 0.1667, 0.3333, 0.1793], ["N", 0.3333, 0.6667, 0.1793], ["N", 0.3333, 0.1667, 0.1793], ["N", 0.5, 0.5, 0.1793], ["N", 0.6667, 0.8333, 0.1793], ["N", 0.5, 0.0, 0.1793], ["N", 0.6667, 0.3333, 0.1793], ["N", 0.8333, 0.6667, 0.1793], ["N", 0.8333, 0.1667, 0.1793], ["Ga", 0.0, 0.5, 0.221], ["Ga", 0.1667, 0.8333, 0.221], ["Ga", 0.0, 0.0, 0.221], ["Ga", 0.1667, 0.3333, 0.221], ["Ga", 0.3333, 0.6667, 0.221], ["Ga", 0.3333, 0.1667, 0.221], ["Ga", 0.5, 0.5, 0.221], ["Ga", 0.6667, 0.8333, 0.221], ["Ga", 0.5, 0.0, 0.221], ["Ga", 0.6667, 0.3333, 0.221], ["Ga", 0.8333, 0.6667, 0.221], ["Ga", 0.8333, 0.1667, 0.221], ["N", 0.1667, 0.6667, 0.2346], ["N", 0.3333, 1.0, 0.2346], ["N", 0.1667, 0.1667, 0.2346], ["N", 0.3333, 0.5, 0.2346], ["N", 0.5, 0.8333, 0.2346], ["N", 0.5, 0.3333, 0.2346], ["N", 0.6667, 0.6667, 0.2346], ["N", 0.8333, 1.0, 0.2346], ["N", 0.6667, 0.1667, 0.2346], ["N", 0.8333, 0.5, 0.2346], ["N", 0.0, 0.8333, 0.2346], ["N", 1.0, 0.3333, 0.2346], ["H", 0.3333, 1.0, 0.2563], ["H", 0.1667, 0.1667, 0.2563], ["H", 0.3333, 0.5, 0.2563], ["H", 0.5, 0.8333, 0.2563], ["H", 0.6667, 0.6667, 0.2563], ["H", 0.6667, 0.1667, 0.2563], ["H", 0.8333, 0.5, 0.2563], ["H", 0.0, 0.8333, 0.2563], ["H", 1.0, 0.3333, 0.2563], ["O", 0.0622, 0.7685, 0.7957], ["Sc", 0.8353, 0.3429, 0.6625], ["In", 0.8362, 0.0143, 0.6504], ["O", 0.3368, 0.6731, 0.6375], ["In", 0.0032, 0.2111, 0.7142], ["In", 0.1281, 0.4896, 0.7691], ["O", 0.8716, 0.7293, 0.7437], ["O", 0.2055, 0.9232, 0.7414], ["O", 0.0641, 0.1191, 0.8489], ["In", 0.849, 0.9937, 0.9378], ["Sc", 0.9147, 0.1296, 0.8707], ["O", 0.6001, 0.1986, 0.849], ["O", 0.6808, 0.823, 0.9593], ["O", 0.4969, 0.0188, 0.6352], ["O", 0.7467, 0.9826, 0.8477], ["O", 0.7765, 0.4151, 0.7442], ["O", 0.9495, 0.443, 0.7984], ["O", 0.4088, 0.372, 0.8096], ["O", 0.5177, 0.4944, 0.962], ["In", 0.9993, 0.677, 0.9301], ["In", 0.2083, 0.4957, 0.9335], ["O", 0.8983, 0.9227, 0.7923], ["Sc", 0.5818, 0.3686, 0.8229], ["In", 0.1633, 0.5081, 0.6643], ["O", 0.3238, 0.1513, 0.9601], ["O", 0.8399, 0.5284, 0.6848], ["O", 0.8269, 0.1879, 0.6363], ["Sc", 0.2859, 0.7287, 0.8822], ["Sc", 0.4317, 0.4892, 0.8805], ["O", 0.6281, 0.6881, 0.86], ["Sc", 0.2086, 0.2077, 0.8164], ["O", 0.7255, 0.5649, 0.8014], ["O", 0.9873, 0.0207, 0.7374], ["O", 0.3246, 0.6439, 0.783], ["In", 0.6761, 0.6463, 0.7656], ["O", 0.6785, 0.8402, 0.7455], ["In", 0.5838, 0.0314, 0.8269], ["O", 0.1409, 0.3261, 0.9609], ["O", 0.479, 0.9953, 0.9601], ["O", 0.1335, 0.6064, 0.9128], ["In", 0.3355, 0.8502, 0.6559], ["O", 0.1819, 0.3607, 0.6362], ["Sc", 0.8341, 0.837, 0.71], ["Sc", 0.0478, 0.9044, 0.7689], ["In", 0.1865, 0.1912, 0.9345], ["O", 0.5981, 0.2336, 0.9067], ["O", 0.7691, 0.4823, 0.8496], ["In", 0.7864, 0.6477, 0.8801], ["O", 0.0187, 0.0177, 0.9604], ["O", 0.219, 0.0765, 0.7887], ["O", 0.5734, 0.2371, 0.7895], ["O", 0.4622, 0.3397, 0.8633], ["O", 0.4728, 0.9559, 0.7418], ["O", 0.1589, 0.3564, 0.7429], ["O", 0.3481, 0.912, 0.9007], ["Sc", 0.8309, 0.0109, 0.7644], ["In", 0.186, 0.0338, 0.7056], ["O", 0.8393, 0.6253, 0.9603], ["In", 0.2326, 0.8488, 0.8232], ["O", 0.9174, 0.7819, 0.8462], ["O", 0.0033, 0.8446, 0.6914], ["O", 0.1599, 0.8164, 0.9589], ["In", 0.5057, 0.8388, 0.7734], ["In", 0.4944, 0.1747, 0.6606], ["O", 0.9259, 0.3157, 0.8656], ["O", 0.5053, 0.358, 0.6828], ["O", 0.8351, 0.6628, 0.6352], ["In", 0.0855, 0.4518, 0.8378], ["Sc", 0.7605, 0.343, 0.877], ["O", 0.0026, 0.009, 0.636], ["O", 0.3379, 0.9958, 0.6875], ["In", 0.5113, 0.6927, 0.6659], ["O", 0.609, 0.5706, 0.9096], ["In", 0.3414, 0.3856, 0.7232], ["O", 0.3435, 0.193, 0.636], ["In", 0.5963, 0.3415, 0.7208], ["In", 0.7692, 0.2732, 0.7746], ["O", 0.8263, 0.5041, 0.9068], ["In", 0.7671, 0.8185, 0.8262], ["Sc", 0.9117, 0.6173, 0.8186], ["O", 0.5034, 0.5133, 0.6373], ["O", 0.9666, 0.8044, 0.9024], ["Sc", 0.0829, 0.9736, 0.876], ["O", 0.6837, 0.6911, 0.6855], ["O", 0.1918, 0.2184, 0.6944], ["O", 0.1269, 0.6335, 0.7399], ["O", 0.996, 0.5094, 0.6382], ["O", 0.1607, 0.8299, 0.6338], ["O", 0.9971, 0.084, 0.9042], ["O", 0.8189, 0.1433, 0.9603], ["In", 0.3897, 0.5495, 0.8131], ["O", 0.4074, 0.9413, 0.7978], ["O", 0.4351, 0.6854, 0.903], ["Sc", 0.6754, 0.532, 0.6607], ["O", 0.4693, 0.8353, 0.6905], ["O", 0.655, 0.2074, 0.6919], ["O", 0.3584, 0.6427, 0.961], ["O", 0.2443, 0.0789, 0.906], ["O", 0.301, 0.5312, 0.8539], ["O", 0.1671, 0.6942, 0.6836], ["Sc", 0.3845, 0.084, 0.7673], ["In", 0.9365, 0.5934, 0.7247], ["O", 0.3405, 0.5062, 0.6859], ["O", 0.2872, 0.3884, 0.911], ["Sc", 0.0032, 0.7114, 0.6598], ["O", 0.5861, 0.7236, 0.7986], ["O", 0.6735, 0.3502, 0.6378], ["O", 0.3896, 0.2067, 0.7348], ["O", 0.5423, 0.4943, 0.7387], ["O", 0.8253, 0.1709, 0.742], ["O", 0.6994, 0.0508, 0.7906], ["Sc", 0.5274, 0.656, 0.9398], ["In", 0.6605, 0.4529, 0.9377], ["O", 0.6803, 0.3115, 0.9625], ["Sc", 0.3109, 0.9795, 0.9377], ["In", 0.6544, 0.1351, 0.9374], ["In", 0.6347, 0.0222, 0.71], ["O", 0.6542, 0.8425, 0.636], ["O", 0.1262, 0.6583, 0.8471], ["Sc", 0.284, 0.8162, 0.7184], ["Sc", 0.3226, 0.3376, 0.6581], ["In", 0.5945, 0.8488, 0.8788], ["O", 0.2478, 0.0075, 0.8497], ["In", 0.4189, 0.1344, 0.8779], ["O", 0.816, 0.0151, 0.6944], ["O", 0.1564, 0.3642, 0.8067], ["O", 0.9898, 0.3539, 0.6875], ["O", 0.719, 0.0204, 0.9063], ["O", 0.4441, 0.8545, 0.8518]]}, "definitions": "The barrier for holes is the channel's valence edge less the insulator's, and that for electrons is the insulator's conduction edge less the channel's. By our own rule, the glass's valence edge passes over one filled level for every 20 anions, which in oxides usually puts it 0.2 to 0.7 eV under the highest, and with nitrogen can put it further. Its conduction edge passes over up to as many empty levels that are spread over fewer than ten atoms.", "run_times": ["r²SCAN and HSE06 on the channel's crystal (4 atoms): 11 s on 16 vCPUs (Intel Xeon).", "melt, quench and vibrations of the glass with PET-MAD, 6 runs (115 atoms): 2,616 to 2,950 s each on 4 vCPUs (AMD EPYC).", "r²SCAN relaxation of the glass in the DFT code, 6 runs (115 atoms): 189 to 421 s each on 16 vCPUs (AMD EPYC, Intel Xeon).", "levels of the glass in the DFT code, once with HSE06 and twice with dielectric-dependent PBE0, 6 runs (115 atoms): 357 to 938 s each on 16 vCPUs (AMD EPYC, Intel Xeon).", "melt and quench of the insulator on the channel with PET-MAD, 10 runs (297 atoms): 809 to 1,800 s each on 16 vCPUs (AMD EPYC, Intel Xeon).", "r²SCAN relaxation of the stack in the DFT code, 10 runs (387 atoms): 400 to 753 s each on 16 vCPUs (AMD EPYC, Intel Xeon)."]}